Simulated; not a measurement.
{"formula": "Au7Sn2Ge2", "space_group": "C2/m", "property": "plasma frequency and Fermi velocity", "method": {"name": "r²SCAN", "program": "The DFT code and BoltzTraP2 26.3.1", "known_error": "In our tests on 28 metals, its plasma frequencies missed the measured ones by 13% in the median and were mostly too high, most of all in the magnets Fe and FeSn, at 1.7 and 2.6 times the measured."}, "notes": ["BoltzTraP2 interpolated the bands from 1944 irreducible k-points. The sums over the Fermi surface are at 300 K, without spin–orbit coupling. The plasma frequency is Drude's, unscreened. All electrons are taken to have one mean free path λ, which isn't calculated. Correlations that make electrons heavier are left out."], "values": {"plasma_frequency_eV": 4.97, "rms_fermi_velocity_1e5_m_per_s": 7.3, "resistivity_times_mean_free_path_1e-16_ohm_m2": 15.9, "lowest_plasma_frequency_eV": 3.87, "highest_plasma_frequency_eV": 5.97, "resistivity_times_mean_free_path_along_best_axis_1e-16_ohm_m2": 11.6, "resistivity_times_mean_free_path_along_worst_axis_1e-16_ohm_m2": 23.6}, "structure": {"cell": {"a": 8.824, "b": 7.369, "c": 7.34, "beta": 108.5}, "sites": [["Au", "2a", 0, 0, 0], ["Au", "4i", 0.5003, 0, 0.704], ["Au", "8j", 0.2134, 0.1949, 0.2987], ["Sn", "4i", 0.2872, 0, 0.9259], ["Ge", "4h", 0, 0.1799, 0.5]], "relaxed_in": "r²SCAN", "starting_structure": "a calculated one from the Alexandria database"}, "ground_state": {"method": "r²SCAN", "program": "dft", "energy_above_hull_meV_per_atom": 108, "magnetic_order": "none"}, "notes_on_the_results": {"notes": ["The plasma frequency is 5.97 eV at 4° from [10−1], 4.84 at 7° from [101] and 3.87 along b, with a root mean square of 4.97. On their own k-mesh, these sums have 0.36 states per eV and atom at the Fermi level.", "The resistivity times λ is 11.6 × 10⁻¹⁶ Ω m² at 4° from [10−1], 16.4 at 7° from [101] and 23.6 along b, with a harmonic mean of 15.9."]}, "run_times": {"this_property": ["r²SCAN single point with band energies, 8 runs (11 atoms, 196 k-points): from 24 s (bands at 320 k-points) to 62 s (bands at 972 k-points) on 16 vCPUs, summing to 4.8 min.", "BoltzTraP2, band interpolation and Boltzmann transport, 4 runs (11 atoms, 5 bands): from 6 s (93 irreducible k-points) to 25 s (1,944 irreducible k-points) on 4 vCPUs (AMD EPYC), summing to 48 s.", "Together these used 81 vCPU-minutes."]}}